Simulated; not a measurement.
{"formula": "C11H19NO5", "space_group": "P2_1", "property": "effective masses", "method": {"name": "r²SCAN+rVV10 without spin–orbit coupling or phonons, as the bare bands' conductivity masses, averaged over each edge's carriers at 300 K", "program": "The DFT code and BoltzTraP2 26.3.1"}, "notes": ["A carrier's mass is the harmonic mean over directions.", "The distance to the next band is the least at one k-point, among the states within 0.1 eV of the edge.", "A density-of-states mass gives the effective density of states at 300 K, and can lie under the conductivity mass where a band isn't parabolic.", "Values are capped at 50 mₑ. A heavier mass is only rough, and the interpolation's noise can make it far too light.", "Coordinates of k are in the reciprocal axes of the conventional cell.", "The remaining notes are on the crystal's structure and ground state.", "In a crystal of molecules, the gap in r²SCAN+rVV10 was typically 35 to 45% narrower than by G₀W₀ in our tests."], "structure": {"cell": {"a": 6.3, "b": 9.348, "c": 10.006, "beta": 90.84}, "sites": [["C", "2a", 0.0415, 0, 0.4476], ["C", "2a", 0.1291, 0.4182, 0.2761], ["C", "2a", 0.1366, 0.353, 0.0385], ["C", "2a", 0.1881, 0.4768, 0.5128], ["C", "2a", 0.2754, 0.2461, 0.9654], ["C", "2a", 0.2988, 0.6163, 0.4801], ["C", "2a", 0.3075, 0.3953, 0.6212], ["C", "2a", 0.323, 0.133, 0.0718], ["C", "2a", 0.3666, 0.2264, 0.1943], ["C", "2a", 0.3882, 0.7383, 0.1404], ["C", "2a", 0.4058, 0.7822, 0.8011], ["H", "2a", 0.0312, 0.8245, 0.9693], ["H", "2a", 0.0398, 0.054, 0.3506], ["H", "2a", 0.1275, 0.0661, 0.5196], ["H", "2a", 0.1228, 0.8976, 0.4375], ["H", "2a", 0.1605, 0.4613, 0.0008], ["H", "2a", 0.1805, 0.069, 0.0882], ["H", "2a", 0.1977, 0.2024, 0.8757], ["H", "2a", 0.2196, 0.6695, 0.3964], ["H", "2a", 0.2298, 0.293, 0.6408], ["H", "2a", 0.2393, 0.9503, 0.7671], ["H", "2a", 0.2929, 0.6866, 0.5669], ["H", "2a", 0.2759, 0.8128, 0.1847], ["H", "2a", 0.311, 0.4579, 0.7132], ["H", "2a", 0.3007, 0.6646, 0.0747], ["H", "2a", 0.3435, 0.1689, 0.2881], ["H", "2a", 0.4644, 0.5968, 0.455], ["H", "2a", 0.4701, 0.3744, 0.5905], ["H", "2a", 0.4531, 0.0614, 0.0484], ["H", "2a", 0.4668, 0.6766, 0.2195], ["O", "2a", 0.0041, 0.0139, 0.7446], ["O", "2a", 0.2047, 0.38, 0.3963], ["O", "2a", 0.2541, 0.703, 0.8149], ["O", "2a", 0.3919, 0.9201, 0.7735], ["O", "2a", 0.4635, 0.3215, 0.931], ["N", "2a", 0.2098, 0.3394, 0.1778]], "relaxed_in": "r²SCAN+rVV10", "starting_structure": "a measured one from the Crystallography Open Database"}, "values": {"electron_mass_mₑ": 18, "electron_masses_by_direction_mₑ": {"along b": 14, "at 4° from [101]": 16, "at 22° from [10−1]": 30}, "electron_density_of_states_mass_mₑ": 8.0, "effective_density_of_conduction_states_at_300_K_per_cm3": 5.7e+20, "conduction_bottom_at": "zone-boundary point k = (0, 0, 0.5)", "distance_to_the_next_conduction_band_eV": 0.0, "hole_mass_mₑ": "over 50", "hole_masses_by_direction_mₑ": {"at 2° from a": 43, "along b": "over 50", "at 2° from the normal to the ab plane": "over 50"}, "hole_density_of_states_mass_mₑ": 25, "effective_density_of_valence_states_at_300_K_per_cm3": 3.1e+21, "valence_top_at": "zone-boundary point k = (0.5, 0, 0)", "distance_to_the_next_valence_band_eV": 0.0}, "ground_state": {"method": "r²SCAN+rVV10", "program": "dft", "energy_above_hull_meV_per_atom": 145, "magnetic_order": "none"}, "notes_on_the_results": {"notes": ["The valence band comes within 0.02 eV of its top at the zone-boundary point k = (0, 0, 0.5) too.", "Holes, whose edge lies at the zone-boundary point k = (0.5, 0, 0): 42.8 mₑ at 2° from a, 59 along b and 590 at 2° from the normal to the ab plane, with a harmonic mean of 71. Their band comes within 0.02 eV of that edge at the zone-boundary point k = (0, 0, 0.5), where the gap counts as direct. Their density-of-states mass, with all bands and valleys, is 25.0 mₑ. At the edge's own wavevector, the next band lies 0.02 eV lower. Among the states within 0.1 eV of the edge, that vertical distance falls to zero."], "on_the_method": {"known_error": "We have no test on crystals of molecules or on bands as narrow as its electrons' and holes', whose masses depend strongly on the functional, and whose real carriers often hop as small polarons."}}, "run_times": {"this_property": ["r²SCAN+rVV10 single point with band energies, 4 runs (72 atoms, 16 k-points): from 19 s (bands at 32 k-points) to 3.8 min (bands at 320 k-points) on 16 vCPUs, summing to 6.9 min.", "BoltzTraP2, band interpolation and Boltzmann transport (72 atoms, 6 bands, 80 irreducible k-points): 3 s on 4 vCPUs (AMD EPYC).", "Together these used 1.8 vCPU-hours."]}}